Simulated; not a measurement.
{"formula": "ZrVGe", "space_group": "P4/nmm", "property": "Bader charges", "method": {"name": "r²SCAN, with Bader's analysis of the density", "program": "our DFT code", "known_error": "In our tests on over 100 crystals, our DFT code's and VASP's mean charges of an element differed by 0.01 e in the median, and by about 0.3 e at most, in perchlorates, where our DFT code's match a calculation with all the electrons."}, "notes": ["A Bader charge is not an oxidation state: in a salt it's usually smaller, and in an alloy it also counts how the atoms share the space.", "Our own script averages the atoms' charges, and gives any maximum of the density on a bond between two like atoms of a non-metal or metalloid to those atoms.", "Electrons between the atoms, as in an electride, count as an atom's unless the density has a maximum there."], "caution": "The crystal's structure or ground state is in some doubt; see the notes after the results.", "structure": {"origin_choice": 2, "cell": {"a": 3.728, "c": 7.335}, "sites": [["Zr", "2c", 0.25, 0.25, 0.3609], ["V", "2a", 0.75, 0.25, 0], ["Ge", "2c", 0.25, 0.25, 0.7514]], "relaxed_in": "r²SCAN", "starting_structure": "a calculated one from the Open Quantum Materials Database"}, "values": {"mean_charges_e": {"Zr": 1.29, "V": 0.53, "Ge": -1.82}, "mean_basin_volumes_Å3": {"Zr": 15.8, "V": 12.8, "Ge": 22.4}}, "ground_state": {"method": "r²SCAN", "program": "our DFT code", "energy_above_hull_meV_per_atom": 0, "magnetic_order": "antiferromagnetic"}, "notes_on_the_results": {"notes": ["The remaining notes are on the crystal's structure and ground state.", "Only some starts reach its moments, and DFT often gives such a metal moments that the real one lacks, so this one's may not be real."]}, "run_times": {"this_property": ["Our DFT code, r²SCAN single point with Bader charges (12 atoms, 484 k-points, spin-polarised): 27 s on 16 vCPUs (AMD EPYC)."]}}